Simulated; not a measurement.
{"formula": "LuYO2(O2)", "space_group": "Cm", "property": "Raman spectrum", "method": {"name": "harmonic modes at Γ, from force constants, Born charges and Raman tensors by perturbation theory in r²SCAN, with Placzek's formula for a powder's areas at 532 nm and 300 K, off resonance", "program": "The DFT code, with our own scripts for the modes, their symmetries and their areas", "known_error": "In our tests on 40 insulators, half of 110 measured Raman lines were met within 1.4%, and nine in ten within 7%; the line of largest area was the one that is measured strongest in 8 of 10 crystals (whose spectra we took from memory), and no efficiency was set against a measured one."}, "notes": ["Strongest means of largest area. Widths aren't calculated, and a narrow line may stand taller.", "Only a few kinds of bond are examined in naming a mode's motion, so it may also stretch others.", "Polar modes are given at their transverse frequencies, with only the Raman area that is scattered within about 15 cm⁻¹ of those. Their longitudinal and oblique waves scatter at other frequencies, and are left out of the lines, the total and the shares.", "The remaining notes are on the crystal's structure and ground state.", "The gap in r²SCAN is typically 20 to 30% too narrow, by our tests."], "values": {"lines_allowed_by_symmetry": 15, "strongest_line_cm-1": 909, "strongest_line_percent_of_area": 59, "strongest_line_efficiency_1e-9_per_cm_per_sr": 540, "total_efficiency_1e-9_per_cm_per_sr": 910, "lines": [{"frequency_cm-1": 122, "symmetry": "A″", "area_percent_of_strongest": 8, "kinetic_energy_and_motion": "Y 53%, Lu 38%"}, {"frequency_cm-1": 128, "symmetry": "A′", "area_percent_of_strongest": 3, "kinetic_energy_and_motion": "Y 56%, Lu 39%"}, {"frequency_cm-1": 235, "symmetry": "A′", "area_percent_of_strongest": 5, "kinetic_energy_and_motion": "Y 47%, Lu 43%"}, {"frequency_cm-1": 253, "symmetry": "A′", "area_percent_of_strongest": "<1", "kinetic_energy_and_motion": "O 86%; shifts O₂ groups"}, {"frequency_cm-1": 283, "symmetry": "A″", "area_percent_of_strongest": "<1", "kinetic_energy_and_motion": "O 85%; shifts O₂ groups"}, {"frequency_cm-1": 307, "symmetry": "A′", "area_percent_of_strongest": "<1", "kinetic_energy_and_motion": "O 74%, Y 24%; stretches Y–O and Lu–O"}, {"frequency_cm-1": 366, "symmetry": "A′", "area_percent_of_strongest": 19, "kinetic_energy_and_motion": "O 99%; turns O₂ groups"}, {"frequency_cm-1": 370, "symmetry": "A″", "area_percent_of_strongest": 10, "kinetic_energy_and_motion": "O 95%; turns O₂ groups"}, {"frequency_cm-1": 399, "symmetry": "A″", "area_percent_of_strongest": "<1", "kinetic_energy_and_motion": "O 94%; stretches Lu–O and Y–O"}, {"frequency_cm-1": 427, "symmetry": "A′", "area_percent_of_strongest": "<1", "kinetic_energy_and_motion": "O 94%; stretches Lu–O and Y–O"}, {"frequency_cm-1": 438, "symmetry": "A″", "area_percent_of_strongest": 9, "kinetic_energy_and_motion": "O 97%; stretches Y–O"}, {"frequency_cm-1": 463, "symmetry": "A′", "area_percent_of_strongest": 3, "kinetic_energy_and_motion": "O 98%; stretches Y–O"}, {"frequency_cm-1": 469, "symmetry": "A′", "area_percent_of_strongest": 2, "kinetic_energy_and_motion": "O 99%; stretches Lu–O"}, {"frequency_cm-1": 477, "symmetry": "A′", "area_percent_of_strongest": 10, "kinetic_energy_and_motion": "O 97%; stretches Y–O and Lu–O"}, {"frequency_cm-1": 909, "symmetry": "A′", "area_percent_of_strongest": 100, "kinetic_energy_and_motion": "O 100%; stretches O–O"}], "optical_modes_by_where_symmetry_allows_them": {"Raman and infrared": "10A′ + 5A″"}, "mean_electronic_permittivity": 3.92}, "structure": {"cell": {"a": 6.77, "b": 3.65, "c": 6.103, "beta": 96.04}, "sites": [["Lu", "2a", 0, 0, 0], ["Y", "2a", 0.3635, 0, 0.457], ["O", "2a", 0.0346, 0, 0.3693], ["O", "2a", 0.327, 0, 0.0773], ["O", "2a", 0.5872, 0, 0.7842], ["O", "2a", 0.7745, 0, 0.6817]], "relaxed_in": "r²SCAN", "starting_structure": "a calculated one from the Alexandria database"}, "ground_state": {"method": "r²SCAN", "program": "dft", "energy_above_hull_meV_per_atom": 17, "magnetic_order": "none"}, "notes_on_the_results": {"notes": ["In the vibration at 909 cm⁻¹, with the largest move of an atom taken as 0.1 Å, the first-order changes of length include +0.20 Å for O–O (1.47 Å long), −0.05 to 0.00 Å for Lu–O (2.21 to 2.36 Å long, and changing most at 2.36) and −0.05 to 0.00 Å for Y–O (2.23 to 2.40 Å long, and changing most at 2.40).", "For the three strongest lines, the sites with at least 15% of the kinetic energy are: O4 (50%) and O3 (50%) in the A′ line at 909 cm⁻¹; O3 (57%) and O4 (38%) in the A′ line at 366 cm⁻¹; O4 (55%) and O3 (32%) in the A″ line at 370 cm⁻¹. An element's sites are numbered in the structure's order.", "A separate calculation of its harmonic spectrum, by frozen waves, found no imaginary mode at its own wavevectors."]}, "run_times": {"this_property": ["r²SCAN DFPT Γ-point phonons, permittivity and Born charges with their ground state (6 atoms, 128 k-points, further k-points of its own for the field's response): 22 s on 4 vCPUs (Intel Xeon 6975P-C).", "r²SCAN DFPT Raman tensors and χ⁽²⁾ with their ground state (6 atoms, 75 k-points, further k-points of its own for the field's response): 41 s on 16 vCPUs (AMD EPYC).", "Together these used 12 vCPU-minutes."]}}